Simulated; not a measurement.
{"formula": "KTlCuCl3", "space_group": "Cmcm", "property": "refractive index and optical absorption", "method": {"name": "r²SCAN+rVV10 by independent particles, moved to HSE06's gap, without excitons, local fields, phonons or spin–orbit coupling", "program": "dft", "known_error": "In our tests on 54 crystals with direct gaps over 1.2 eV, it missed the refractive index measured below the gap by 3% on average, while Abbe numbers were about a quarter too high, and absorption near the edge was often only half the measured."}, "notes": ["If p, d or f levels of Tl form a band edge, spin–orbit coupling mixes them, which can brighten a weak or forbidden transition, though not one that parity forbids, and can shrink the spread between polarisations.", "The onsets share the error of HSE06's gap. In our tests on 80 compounds of Cu or Ag, HSE06 missed the measured gap by 0.35 eV on average, and was usually too narrow.", "In our tests on five halides of Tl or Pb, HSE06's gap with the coupling was 0.4 to 1.0 eV narrower than the measured one.", "Coordinates of k are in the reciprocal axes of the conventional cell.", "The remaining notes are on the crystal's structure and ground state.", "r²SCAN binds monovalent Cu in halides too weakly against divalent Cu and the metal, by 0.3 to 0.5 eV for each Cu atom in our tests against measurement. So it makes the real CuCl, CuBr and CuI unstable, and halides with less Cu too stable.", "r²SCAN+rVV10 puts Cu's and Ag's filled d levels too high, so such a compound's gap is typically 1 to 2 eV too narrow, and can close.", "With spin–orbit coupling a gap in r²SCAN+rVV10 is usually too narrow, so it needn't be nearer the real one than the gap without."], "caution": "Some of these results are doubtful; see the notes after them.", "structure": {"cell": {"a": 3.949, "b": 20.653, "c": 7.402}, "sites": [["K", "4c", 0, 0.1766, 0.25], ["Tl", "4c", 0, 0.9815, 0.25], ["Cu", "4c", 0, 0.3559, 0.25], ["Cl", "4c", 0, 0.7909, 0.25], ["Cl", "8f", 0, 0.4087, 0.5193]], "relaxed_in": "r²SCAN+rVV10", "starting_structure": "a calculated one, made by putting other elements into a structure from the Materials Project or the Crystallography Open Database and relaxing it with the learned potential PET-OMat"}, "values": {"refractive_index_at_long_wavelengths": 1.93, "electronic_permittivity": 3.74, "refractive_index_at_589_nm": 1.99, "refractive_index_at_589_nm_by_polarisation": {"along a": 1.98, "along b": 1.99, "along c": 2.01}, "birefringence_at_long_wavelengths": 0.013, "birefringence_at_589_nm": 0.025, "abbe_number": 20, "onset_of_direct_absorption_at_1_per_μm_eV": 3.37, "onset_above_band_gap_eV": 0.22, "onset_of_direct_absorption_at_10_per_μm_eV": 4.35, "direct_absorption_at_589_nm_per_μm": 0, "efficiency_of_an_ideal_solar_cell_0.5_μm_thick_by_direct_absorption_percent": 1.8}, "ground_state": {"method": "r²SCAN+rVV10", "program": "dft", "energy_above_hull_meV_per_atom": 10, "magnetic_order": "none"}, "notes_on_the_results": {"notes": ["Every transition is moved up by 1.16 eV, which makes the least direct gap 3.17 eV, as in HSE06. That is also its band gap, to within 0.02 eV.", "The transition across r²SCAN+rVV10's least direct gap, at the zone-boundary point k = (0, 1, 0), is forbidden or nearly so: its Kane energy 2|p|²/m is under 0.01 eV. The first transition at that point whose mean Kane energy is 1 eV or more lies 2.24 eV higher.", "Some polarisation reaches 1 per μm at 3.33 eV, and at 3.82 eV all of them do, a spread of 0.49 eV. By axis, it is first reached at 3.82 eV along a, 3.79 eV along b and 3.33 eV along c.", "Up to 10 eV, the mean ε₂, smoothed by 0.1 eV, has peaks of 2.5 at 5.0 eV and 4.9 at 7.2 eV.", "Sunlight (AM1.5G) offers 1.2 mA/cm² above the band gap of 3.15 eV, of which a film 500 nm thick on a mirror, with no reflection at its front, absorbs 0.7. With only the radiative loss of a perfect absorber with that gap, a film's efficiency would be 1.8%.", "Spin–orbit coupling, which is left out, narrows the least direct gap by 0.14 eV, and may move the onsets by as much.", "The remaining notes are on the crystal's structure and ground state.", "The crystal's strongest bonds, judged by their lengths, formed layers before its relaxation, and now form a three-dimensional network."]}, "run_times": {"this_property": ["HSE06 single point with band energies (12 atoms, 36 k-points, bands at 4 k-points): 15 s on 16 vCPUs (AMD EPYC).", "r²SCAN+rVV10 single point with independent-particle optics (12 atoms, 60 k-points, 30-point k-mesh for the optics, 118 bands, k·p interpolation between the k-points): 68 s on 4 vCPUs (Intel Xeon).", "r²SCAN+rVV10 single point with independent-particle optics (12 atoms, 60 k-points, 1 k-point for the optics, 22 empty bands): 38 s on 4 vCPUs (Intel Xeon).", "Together these used 11 vCPU-minutes."]}}